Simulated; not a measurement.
{"material": "amorphous B₀.₇Al₀.₃O₁.₅ on Si", "family": "amorphous insulators on silicon, germanium and other cubic channels", "design": {"channel": "Si", "host": "B", "guest": "Al", "share": 0.3, "nitrogen": 0}, "what": "one periodic stack of amorphous B₀.₇Al₀.₃O₁.₅ and Si(001), with two interfaces", "formula": "Al17B39O100Si88", "method": "A stack is periodic, with two abrupt interfaces on Si(001), and has no native oxide, interlayer, hydrogen or fixed charge. The insulator has just enough extra anions to take the electrons of the faces' cut bonds. The insulator was melted and quenched between the faces by the learned potential PET-MAD, with every mass set to 25 u, under restraints that keep the channel whole, its back bonds free of anions, the anions apart and the film unpolarised. Then r²SCAN relaxed it for up to about eight steps at one k-point, with the channel's inner planes held, and lined up the two sides by the potentials at their atoms. The insulator's edges are medians over 6 cells of the glass alone, which PET-MAD quenched and r²SCAN relaxed. They are from PBE0 with 1/ε∞ of exact exchange, in one snapshot of PET-MAD's zero-point and 300 K vibrations. The channel's edges are HSE06's at r²SCAN's lattice, with the valence edge raised as spin–orbit coupling raises r²SCAN's. The code is our DFT code, but for the channel's lattice and spin–orbit shift and the glass's ε∞, which are VASP's.", "check_against_measurements": {"summary": "This method failed its check, against internal photoemission from one group on 12 channels and photoemission from seven groups on silicon. Between channels, a change in the insulator's conduction edge over the channel's valence edge was 0.68 eV off (root mean square), where 0.5 was allowed and predicting no change gives 0.70. A change of insulator was 0.69 eV off for electrons, against 0.64, and 0.87 for holes, against 0.92. Without silica, both were about twice as far off as predicting no change. Against internal photoemission, the conduction edges of insulators other than silica lay 0.5 eV too low on silicon, on average, and 0.5 eV too high on germanium. Barriers for holes were 0.7 eV too high on average, and Al₂O₃'s and HfO₂'s on silicon 0.9 to 2.3 eV too high. Nine of the alloy channels weren't compared, SiGe among them. The channel's gap, which the barrier for electrons subtracts, is unchecked, as are the density, the permittivity and the bonds.", "properties": {}}, "caveats": ["The potential feels no long-range field, and it sets where the ions near the interface end up, and so the interface's dipole. Melting eight pairs again in r²SCAN moved their mean barriers by up to 0.7 eV, and the standard errors leave that out.", "A stack has a gap if r²SCAN gives it over 0.3 eV at its one k-point. The others are averaged in, and the mean is unsound if they are the majority.", "By our own rule, a cell is partly crystallised if its cations' strongest Bragg peak is over half a perfect crystal's. Glassy ones have 0.15 to 0.4 of it, and some lie between.", "The hybrid's gaps of these glasses can miss those of real films by about 2 eV either way. Silica's is 9.9 eV against a measured 8.9 (Afanas'ev and Stesmans, 2000)."], "this_stack": {"electron_barrier_ev": 3.852, "hole_barrier_ev": 4.272, "r2scan_gap_at_one_k_point_ev": 0.054}, "mean_of_all_stacks": {"electron_barrier_ev": 2.557, "hole_barrier_ev": 5.57, "percent_with_a_gap": 90.0}, "partly_crystallised": false, "strongest_bragg_peak_of_the_cations": 0.207, "mean_atom_of_the_channel_faces": {"bonds_to_insulator_anions": 1.875, "bonds_to_insulator_cations": 0.0, "bonds_along_the_face": 0.0, "share_with_under_four_bonds": 0.125}, "largest_force_left_ev_angstrom": 0.07, "quench_ps": 13.8, "structure_from_learned_potential": {"lattice_angstrom": [[10.88, 0.0, 0.0], [0.0, 10.88, 0.0], [0.0, 0.0, 33.029]], "sites_fractional": [["Si", 0.9795, 0.9739, 0.4165], ["Si", 0.2699, 0.2743, 0.4101], ["Si", 0.0209, 0.5058, 0.413], ["Si", 0.2666, 0.7787, 0.4083], ["Si", 0.48, 0.978, 0.411], ["Si", 0.7332, 0.2517, 0.4106], ["Si", 0.4774, 0.4766, 0.4144], ["Si", 0.7704, 0.7664, 0.4201], ["Si", 0.1286, 0.3768, 0.3685], ["Si", 0.3763, 0.1263, 0.3712], ["Si", 0.1173, 0.8779, 0.3698], ["Si", 0.3754, 0.6239, 0.373], ["Si", 0.6135, 0.3745, 0.3691], ["Si", 0.8737, 0.1237, 0.375], ["Si", 0.6315, 0.8709, 0.3739], ["Si", 0.8732, 0.6229, 0.3758], ["Si", 0.9987, 0.2471, 0.331], ["Si", 0.2483, 0.0027, 0.3299], ["Si", 0.9953, 0.7449, 0.3306], ["Si", 0.2516, 0.5045, 0.329], ["Si", 0.4969, 0.2471, 0.3282], ["Si", 0.7507, 0.9997, 0.3313], ["Si", 0.5031, 0.7492, 0.3313], ["Si", 0.7491, 0.5006, 0.3316], ["Si", 0.125, 0.125, 0.2882], ["Si", 0.375, 0.375, 0.2882], ["Si", 0.125, 0.625, 0.2882], ["Si", 0.375, 0.875, 0.2882], ["Si", 0.625, 0.125, 0.2882], ["Si", 0.875, 0.375, 0.2882], ["Si", 0.625, 0.625, 0.2882], ["Si", 0.875, 0.875, 0.2882], ["Si", 0.0, 0.0, 0.247], ["Si", 0.25, 0.25, 0.247], ["Si", 0.0, 0.5, 0.247], ["Si", 0.25, 0.75, 0.247], ["Si", 0.5, 0.0, 0.247], ["Si", 0.75, 0.25, 0.247], ["Si", 0.5, 0.5, 0.247], ["Si", 0.75, 0.75, 0.247], ["Si", 0.125, 0.375, 0.2059], ["Si", 0.375, 0.125, 0.2059], ["Si", 0.125, 0.875, 0.2059], ["Si", 0.375, 0.625, 0.2059], ["Si", 0.625, 0.375, 0.2059], ["Si", 0.875, 0.125, 0.2059], ["Si", 0.625, 0.875, 0.2059], ["Si", 0.875, 0.625, 0.2059], ["Si", 0.0, 0.25, 0.1647], ["Si", 0.25, 0.0, 0.1647], ["Si", 0.0, 0.75, 0.1647], ["Si", 0.25, 0.5, 0.1647], ["Si", 0.5, 0.25, 0.1647], ["Si", 0.75, 0.0, 0.1647], ["Si", 0.5, 0.75, 0.1647], ["Si", 0.75, 0.5, 0.1647], ["Si", 0.125, 0.125, 0.1235], ["Si", 0.375, 0.375, 0.1235], ["Si", 0.125, 0.625, 0.1235], ["Si", 0.375, 0.875, 0.1235], ["Si", 0.625, 0.125, 0.1235], ["Si", 0.875, 0.375, 0.1235], ["Si", 0.625, 0.625, 0.1235], ["Si", 0.875, 0.875, 0.1235], ["Si", 0.9996, 0.9983, 0.0814], ["Si", 0.2563, 0.2482, 0.0817], ["Si", 0.0081, 0.4958, 0.082], ["Si", 0.2482, 0.7497, 0.0836], ["Si", 0.5133, 0.9861, 0.085], ["Si", 0.7515, 0.2508, 0.0813], ["Si", 0.5063, 0.4902, 0.0807], ["Si", 0.7566, 0.7454, 0.0805], ["Si", 0.1466, 0.3861, 0.0395], ["Si", 0.3883, 0.1104, 0.0472], ["Si", 0.1203, 0.8674, 0.0404], ["Si", 0.3753, 0.6216, 0.0458], ["Si", 0.6278, 0.3648, 0.0348], ["Si", 0.8817, 0.1293, 0.0397], ["Si", 0.637, 0.8745, 0.0388], ["Si", 0.8828, 0.6159, 0.0399], ["Si", 0.0217, 0.2596, 0.0006], ["Si", 0.2917, 0.9554, 0.0084], ["Si", 0.0094, 0.7325, 0.9956], ["Si", 0.2423, 0.5472, 0.9936], ["Si", 0.5184, 0.2007, 0.9994], ["Si", 0.7119, 0.0503, 0.9992], ["Si", 0.4957, 0.7447, 0.0042], ["Si", 0.7982, 0.4581, 0.9978], ["O", 0.9047, 0.352, 0.9911], ["B", 0.6062, 0.0932, 0.4704], ["O", 0.4453, 0.0273, 0.6994], ["O", 0.0083, 0.8068, 0.7381], ["B", 0.5411, 0.5896, 0.8481], ["Al", 0.2834, 0.4807, 0.5992], ["O", 0.5202, 0.0117, 0.4572], ["O", 0.0905, 0.8479, 0.5295], ["O", 0.1227, 0.6362, 0.9844], ["B", 0.5991, 0.1998, 0.5886], ["O", 0.0082, 0.4027, 0.7563], ["B", 0.6081, 0.8873, 0.8863], ["O", 0.2038, 0.7781, 0.4586], ["O", 0.2799, 0.2354, 0.8468], ["O", 0.3637, 0.3854, 0.7214], ["B", 0.4843, 0.8171, 0.5346], ["O", 0.4096, 0.2246, 0.9659], ["Al", 0.268, 0.1656, 0.9488], ["Al", 0.1635, 0.9128, 0.4886], ["B", 0.2331, 0.3231, 0.8218], ["O", 0.7799, 0.3752, 0.5363], ["Al", 0.3554, 0.9423, 0.9149], ["O", 0.8933, 0.1287, 0.8644], ["O", 0.278, 0.0064, 0.9622], ["B", 0.7785, 0.07, 0.6986], ["O", 0.1434, 0.549, 0.7244], ["Al", 0.4643, 0.5691, 0.9287], ["O", 0.7331, 0.5665, 0.7349], ["O", 0.7221, 0.8597, 0.9018], ["O", 0.5028, 0.0491, 0.7895], ["B", 0.54, 0.112, 0.7016], ["Al", 0.6188, 0.7957, 0.8007], ["O", 0.9268, 0.5106, 0.5598], ["O", 0.485, 0.7264, 0.5078], ["O", 0.1059, 0.1019, 0.8589], ["O", 0.1632, 0.1739, 0.5271], ["B", 0.8141, 0.4379, 0.9184], ["B", 0.1589, 0.8502, 0.6344], ["O", 0.3521, 0.6674, 0.7008], ["O", 0.6528, 0.0584, 0.7005], ["O", 0.1348, 0.4263, 0.8868], ["O", 0.0754, 0.0605, 0.7394], ["O", 0.8033, 0.3618, 0.4351], ["O", 0.5335, 0.6676, 0.9656], ["B", 0.2216, 0.1402, 0.8658], ["B", 0.0109, 0.4374, 0.8805], ["O", 0.0747, 0.8913, 0.657], ["O", 0.592, 0.0781, 0.579], ["O", 0.6947, 0.144, 0.8012], ["Al", 0.0938, 0.679, 0.7581], ["O", 0.084, 0.646, 0.501], ["B", 0.21, 0.4996, 0.8626], ["O", 0.5672, 0.4445, 0.7192], ["O", 0.9834, 0.3007, 0.5483], ["O", 0.471, 0.8426, 0.7645], ["O", 0.9392, 0.227, 0.4689], ["O", 0.2289, 0.6151, 0.8755], ["O", 0.2607, 0.1386, 0.6838], ["B", 0.9407, 0.5397, 0.8134], ["Al", 0.8435, 0.1294, 0.8162], ["O", 0.0586, 0.0103, 0.4601], ["B", 0.3334, 0.7455, 0.5877], ["O", 0.2488, 0.8078, 0.6155], ["B", 0.4329, 0.9469, 0.7861], ["B", 0.5942, 0.0278, 0.5413], ["O", 0.5051, 0.2828, 0.5813], ["Al", 0.084, 0.9274, 0.7102], ["O", 0.5888, 0.8762, 0.8454], ["O", 0.1233, 0.6076, 0.4299], ["O", 0.3253, 0.5242, 0.955], ["O", 0.9827, 0.9681, 0.9025], ["O", 0.3186, 0.9402, 0.804], ["O", 0.7728, 0.7412, 0.7749], ["O", 0.5215, 0.2345, 0.7065], ["B", 0.1329, 0.6709, 0.4648], ["O", 0.1999, 0.2198, 0.4484], ["O", 0.1267, 0.4687, 0.5837], ["B", 0.3972, 0.2656, 0.5616], ["Al", 0.2091, 0.2786, 0.6621], ["B", 0.3202, 0.0404, 0.6964], ["O", 0.369, 0.8807, 0.4195], ["B", 0.9931, 0.0622, 0.877], ["O", 0.394, 0.8265, 0.565], ["O", 0.1939, 0.7966, 0.8387], ["O", 0.259, 0.4458, 0.8286], ["O", 0.9182, 0.0002, 0.7881], ["Al", 0.3515, 0.7953, 0.7299], ["O", 0.5444, 0.4315, 0.9219], ["O", 0.7888, 0.017, 0.9601], ["O", 0.3404, 0.6246, 0.59], ["O", 0.2813, 0.0072, 0.502], ["O", 0.536, 0.5306, 0.4541], ["O", 0.3796, 0.1598, 0.54], ["O", 0.1561, 0.2335, 0.6159], ["B", 0.8994, 0.3897, 0.5478], ["B", 0.0375, 0.5488, 0.572], ["O", 0.7711, 0.5019, 0.9522], ["O", 0.1085, 0.3485, 0.6965], ["O", 0.1591, 0.2849, 0.7909], ["O", 0.8801, 0.8692, 0.4312], ["B", 0.6308, 0.045, 0.789], ["O", 0.7382, 0.3821, 0.8925], ["O", 0.6953, 0.458, 0.5962], ["O", 0.6345, 0.1031, 0.51], ["B", 0.6896, 0.4511, 0.7262], ["O", 0.9309, 0.7956, 0.9609], ["Al", 0.6015, 0.6304, 0.4895], ["O", 0.2772, 0.8082, 0.9048], ["B", 0.0763, 0.727, 0.5345], ["O", 0.5715, 0.9079, 0.5344], ["B", 0.237, 0.7404, 0.8739], ["O", 0.6887, 0.9375, 0.7769], ["O", 0.8492, 0.9711, 0.7099], ["O", 0.0619, 0.6744, 0.5715], ["O", 0.512, 0.9329, 0.9105], ["O", 0.5663, 0.6496, 0.8128], ["O", 0.649, 0.5523, 0.5326], ["O", 0.7138, 0.7118, 0.4606], ["O", 0.235, 0.7631, 0.7694], ["O", 0.9914, 0.4363, 0.4561], ["O", 0.5886, 0.4708, 0.8517], ["O", 0.2894, 0.0956, 0.8988], ["Al", 0.8408, 0.8827, 0.7552], ["B", 0.2498, 0.8334, 0.805], ["B", 0.9101, 0.3392, 0.4555], ["B", 0.7931, 0.2973, 0.6884], ["O", 0.3723, 0.3737, 0.4262], ["O", 0.027, 0.6201, 0.8006], ["B", 0.7764, 0.6136, 0.7698], ["O", 0.6949, 0.2397, 0.611], ["O", 0.3873, 0.8466, 0.9967], ["O", 0.2872, 0.4361, 0.6503], ["B", 0.9941, 0.0815, 0.7675], ["Al", 0.0829, 0.171, 0.4789], ["B", 0.7253, 0.3598, 0.6198], ["B", 0.6166, 0.4252, 0.889], ["B", 0.2765, 0.1124, 0.5229], ["O", 0.9655, 0.451, 0.8421], ["O", 0.8331, 0.178, 0.6868], ["B", 0.0854, 0.4321, 0.7242], ["O", 0.4796, 0.6385, 0.8806], ["O", 0.3068, 0.3532, 0.5648], ["O", 0.1215, 0.2123, 0.9667], ["B", 0.0448, 0.3016, 0.7766], ["O", 0.7635, 0.3484, 0.725], ["O", 0.6598, 0.1668, 0.4422], ["O", 0.7863, 0.3764, 0.6557], ["Al", 0.3013, 0.5178, 0.6981], ["B", 0.4821, 0.3513, 0.7163], ["O", 0.9391, 0.4359, 0.9138], ["Al", 0.8529, 0.9046, 0.9279], ["O", 0.9619, 0.2019, 0.7821], ["B", 0.7041, 0.4658, 0.554], ["Al", 0.1306, 0.293, 0.5691], ["O", 0.2603, 0.9265, 0.709], ["O", 0.8233, 0.5398, 0.7992]]}, "structure_after_r2scan": {"lattice_angstrom": [[10.88, 0.0, 0.0], [0.0, 10.88, 0.0], [0.0, 0.0, 33.029]], "sites_fractional": [["Si", 0.9777, 0.9758, 0.4145], ["Si", 0.2682, 0.2772, 0.4093], ["Si", 0.0202, 0.5096, 0.4115], ["Si", 0.266, 0.7838, 0.4064], ["Si", 0.4796, 0.9814, 0.4094], ["Si", 0.7307, 0.2552, 0.4094], ["Si", 0.4743, 0.4811, 0.4127], ["Si", 0.7677, 0.7703, 0.4182], ["Si", 0.1268, 0.3784, 0.3677], ["Si", 0.3743, 0.129, 0.3707], ["Si", 0.1155, 0.88, 0.3684], ["Si", 0.3727, 0.627, 0.372], ["Si", 0.6114, 0.3779, 0.3683], ["Si", 0.8717, 0.1264, 0.3746], ["Si", 0.6301, 0.8739, 0.3726], ["Si", 0.8707, 0.6244, 0.3752], ["Si", 0.9981, 0.2473, 0.3305], ["Si", 0.2489, 0.0032, 0.3294], ["Si", 0.9947, 0.7444, 0.3301], ["Si", 0.2517, 0.5047, 0.3285], ["Si", 0.4969, 0.2479, 0.3279], ["Si", 0.7513, 0.0009, 0.3306], ["Si", 0.5026, 0.7498, 0.3307], ["Si", 0.7492, 0.5008, 0.3309], ["Si", 0.125, 0.125, 0.2882], ["Si", 0.375, 0.375, 0.2882], ["Si", 0.125, 0.625, 0.2882], ["Si", 0.375, 0.875, 0.2882], ["Si", 0.625, 0.125, 0.2882], ["Si", 0.875, 0.375, 0.2882], ["Si", 0.625, 0.625, 0.2882], ["Si", 0.875, 0.875, 0.2882], ["Si", 0.0, 0.0, 0.247], ["Si", 0.25, 0.25, 0.247], ["Si", 0.0, 0.5, 0.247], ["Si", 0.25, 0.75, 0.247], ["Si", 0.5, 0.0, 0.247], ["Si", 0.75, 0.25, 0.247], ["Si", 0.5, 0.5, 0.247], ["Si", 0.75, 0.75, 0.247], ["Si", 0.125, 0.375, 0.2059], ["Si", 0.375, 0.125, 0.2059], ["Si", 0.125, 0.875, 0.2059], ["Si", 0.375, 0.625, 0.2059], ["Si", 0.625, 0.375, 0.2059], ["Si", 0.875, 0.125, 0.2059], ["Si", 0.625, 0.875, 0.2059], ["Si", 0.875, 0.625, 0.2059], ["Si", 0.0, 0.25, 0.1647], ["Si", 0.25, 0.0, 0.1647], ["Si", 0.0, 0.75, 0.1647], ["Si", 0.25, 0.5, 0.1647], ["Si", 0.5, 0.25, 0.1647], ["Si", 0.75, 0.0, 0.1647], ["Si", 0.5, 0.75, 0.1647], ["Si", 0.75, 0.5, 0.1647], ["Si", 0.125, 0.125, 0.1235], ["Si", 0.375, 0.375, 0.1235], ["Si", 0.125, 0.625, 0.1235], ["Si", 0.375, 0.875, 0.1235], ["Si", 0.625, 0.125, 0.1235], ["Si", 0.875, 0.375, 0.1235], ["Si", 0.625, 0.625, 0.1235], ["Si", 0.875, 0.875, 0.1235], ["Si", 0.9989, 0.9994, 0.0815], ["Si", 0.2541, 0.2505, 0.0818], ["Si", 0.0045, 0.5002, 0.0814], ["Si", 0.2456, 0.7508, 0.083], ["Si", 0.5109, 0.9864, 0.0848], ["Si", 0.7525, 0.2511, 0.0817], ["Si", 0.5044, 0.4927, 0.0807], ["Si", 0.7535, 0.7462, 0.0801], ["Si", 0.1445, 0.391, 0.0401], ["Si", 0.3847, 0.1128, 0.0476], ["Si", 0.1177, 0.8703, 0.0398], ["Si", 0.3725, 0.6227, 0.0449], ["Si", 0.6242, 0.3643, 0.0362], ["Si", 0.8801, 0.1293, 0.0402], ["Si", 0.6341, 0.8756, 0.0381], ["Si", 0.8759, 0.6173, 0.0383], ["Si", 0.0176, 0.2643, 0.0014], ["Si", 0.2887, 0.9602, 0.008], ["Si", 0.0024, 0.7378, 0.9952], ["Si", 0.2339, 0.552, 0.9931], ["Si", 0.5146, 0.2041, 0.0006], ["Si", 0.7088, 0.0542, 0.9998], ["Si", 0.4907, 0.7489, 0.002], ["Si", 0.7889, 0.4549, 0.9975], ["O", 0.9003, 0.3545, 0.9914], ["B", 0.601, 0.1022, 0.4699], ["O", 0.4193, 0.0552, 0.7007], ["O", 0.9839, 0.8285, 0.7367], ["B", 0.5185, 0.6054, 0.845], ["Al", 0.2658, 0.4937, 0.5988], ["O", 0.5206, 0.0173, 0.4553], ["O", 0.0896, 0.8565, 0.5271], ["O", 0.1152, 0.6408, 0.9839], ["B", 0.5888, 0.2056, 0.5902], ["O", 0.985, 0.4215, 0.7574], ["B", 0.6008, 0.9018, 0.8869], ["O", 0.2027, 0.7831, 0.4566], ["O", 0.2588, 0.2645, 0.85], ["O", 0.3371, 0.4149, 0.7224], ["B", 0.4782, 0.8258, 0.534], ["O", 0.4072, 0.2348, 0.967], ["Al", 0.2646, 0.1778, 0.9507], ["Al", 0.1641, 0.9196, 0.4865], ["B", 0.2087, 0.3499, 0.825], ["O", 0.7675, 0.3799, 0.5342], ["Al", 0.3494, 0.9633, 0.9141], ["O", 0.8765, 0.1392, 0.8654], ["O", 0.276, 0.0176, 0.9623], ["B", 0.7522, 0.0925, 0.6986], ["O", 0.1149, 0.5712, 0.7242], ["Al", 0.448, 0.5788, 0.9261], ["O", 0.7185, 0.5828, 0.7364], ["O", 0.7143, 0.8685, 0.9016], ["O", 0.4793, 0.0698, 0.7909], ["B", 0.5132, 0.1402, 0.7038], ["Al", 0.5972, 0.8164, 0.8004], ["O", 0.9119, 0.5185, 0.5567], ["O", 0.4783, 0.7361, 0.5066], ["O", 0.0908, 0.1271, 0.8627], ["O", 0.1548, 0.1811, 0.5266], ["B", 0.7873, 0.4275, 0.9164], ["B", 0.1457, 0.8632, 0.6337], ["O", 0.321, 0.6924, 0.6995], ["O", 0.626, 0.0879, 0.7002], ["O", 0.1095, 0.4511, 0.8898], ["O", 0.0459, 0.0831, 0.7373], ["O", 0.8037, 0.3679, 0.4319], ["O", 0.5232, 0.6742, 0.9623], ["B", 0.2069, 0.165, 0.8688], ["B", 0.9866, 0.4491, 0.882], ["O", 0.0619, 0.9043, 0.6563], ["O", 0.5849, 0.0851, 0.5791], ["O", 0.6742, 0.162, 0.8024], ["Al", 0.0676, 0.702, 0.758], ["O", 0.0749, 0.6553, 0.4985], ["B", 0.1826, 0.526, 0.8657], ["O", 0.5429, 0.4678, 0.7268], ["O", 0.9748, 0.3116, 0.5433], ["O", 0.4449, 0.8656, 0.7643], ["O", 0.9357, 0.2292, 0.4655], ["O", 0.1991, 0.6418, 0.8785], ["O", 0.2336, 0.1625, 0.6839], ["B", 0.9162, 0.5649, 0.8155], ["Al", 0.8225, 0.1463, 0.818], ["O", 0.0582, 0.0141, 0.4574], ["B", 0.321, 0.7584, 0.5867], ["O", 0.2332, 0.8243, 0.6127], ["B", 0.408, 0.9688, 0.7866], ["B", 0.5861, 0.0367, 0.5411], ["O", 0.4899, 0.2853, 0.5862], ["Al", 0.0616, 0.9479, 0.7095], ["O", 0.5798, 0.8941, 0.8458], ["O", 0.1213, 0.6128, 0.4282], ["O", 0.3127, 0.5316, 0.9533], ["O", 0.9724, 0.9794, 0.9025], ["O", 0.2938, 0.9618, 0.8046], ["O", 0.7494, 0.7634, 0.7742], ["O", 0.4934, 0.2613, 0.7103], ["B", 0.1287, 0.6779, 0.4629], ["O", 0.1974, 0.2252, 0.4478], ["O", 0.1145, 0.4811, 0.5786], ["B", 0.384, 0.2707, 0.5652], ["Al", 0.1781, 0.2999, 0.6621], ["B", 0.2944, 0.0663, 0.6974], ["O", 0.3689, 0.8843, 0.4185], ["B", 0.9791, 0.0779, 0.8787], ["O", 0.3869, 0.8363, 0.5641], ["O", 0.1668, 0.8151, 0.8379], ["O", 0.2301, 0.4735, 0.8312], ["O", 0.8936, 0.0201, 0.7872], ["Al", 0.3257, 0.8178, 0.7301], ["O", 0.5196, 0.4394, 0.9158], ["O", 0.7819, 0.0266, 0.9594], ["O", 0.3241, 0.6372, 0.5891], ["O", 0.277, 0.0185, 0.5007], ["O", 0.5298, 0.5388, 0.4524], ["O", 0.3684, 0.166, 0.5428], ["O", 0.1287, 0.2528, 0.6157], ["B", 0.8871, 0.3971, 0.5445], ["B", 0.0223, 0.5595, 0.5683], ["O", 0.7448, 0.4835, 0.9516], ["O", 0.0789, 0.3718, 0.6961], ["O", 0.136, 0.3084, 0.7939], ["O", 0.8787, 0.8714, 0.4293], ["B", 0.6076, 0.0651, 0.7899], ["O", 0.7129, 0.3881, 0.8868], ["O", 0.6821, 0.4661, 0.5936], ["O", 0.6223, 0.1144, 0.5101], ["B", 0.667, 0.4694, 0.7297], ["O", 0.9248, 0.8008, 0.9599], ["Al", 0.594, 0.6401, 0.4874], ["O", 0.2659, 0.836, 0.9017], ["B", 0.0676, 0.737, 0.5319], ["O", 0.5657, 0.9164, 0.5337], ["B", 0.2147, 0.7653, 0.8737], ["O", 0.6627, 0.9588, 0.7755], ["O", 0.8188, 0.9906, 0.7089], ["O", 0.0439, 0.6851, 0.5683], ["O", 0.506, 0.9485, 0.9112], ["O", 0.5417, 0.6701, 0.8101], ["O", 0.6416, 0.5604, 0.5298], ["O", 0.7071, 0.7196, 0.4586], ["O", 0.2083, 0.7878, 0.7689], ["O", 0.9915, 0.4389, 0.4544], ["O", 0.5671, 0.4865, 0.8463], ["O", 0.2822, 0.1166, 0.8993], ["Al", 0.8147, 0.9048, 0.7545], ["B", 0.2237, 0.8559, 0.8051], ["B", 0.909, 0.343, 0.453], ["B", 0.7689, 0.3171, 0.6889], ["O", 0.3711, 0.3767, 0.4243], ["O", 0.0009, 0.6419, 0.7998], ["B", 0.7535, 0.6354, 0.7716], ["O", 0.6877, 0.2498, 0.6099], ["O", 0.3826, 0.8509, 0.9954], ["O", 0.2584, 0.4567, 0.6503], ["B", 0.9687, 0.1029, 0.767], ["Al", 0.0787, 0.1752, 0.4775], ["B", 0.7097, 0.3718, 0.6189], ["B", 0.593, 0.4354, 0.8833], ["B", 0.2684, 0.1203, 0.5234], ["O", 0.9435, 0.4777, 0.8442], ["O", 0.8105, 0.1985, 0.6866], ["B", 0.0583, 0.4535, 0.7248], ["O", 0.4575, 0.6507, 0.8781], ["O", 0.2954, 0.3602, 0.5669], ["O", 0.1161, 0.2216, 0.9666], ["B", 0.0224, 0.3228, 0.7789], ["O", 0.7374, 0.3654, 0.7253], ["O", 0.657, 0.1775, 0.4427], ["O", 0.7596, 0.3956, 0.6561], ["Al", 0.2714, 0.5419, 0.698], ["B", 0.4554, 0.3782, 0.7206], ["O", 0.9126, 0.4182, 0.9131], ["Al", 0.8454, 0.9125, 0.9281], ["O", 0.9403, 0.2216, 0.7836], ["B", 0.6932, 0.4727, 0.5515], ["Al", 0.1173, 0.304, 0.5674], ["O", 0.2364, 0.9513, 0.7093], ["O", 0.7969, 0.5667, 0.8028]]}, "definitions": "The barrier for holes is the channel's valence edge less the insulator's, and that for electrons is the insulator's conduction edge less the channel's. By our own rule, the glass's valence edge passes over one filled level for every 20 anions, which in oxides usually puts it 0.2 to 0.7 eV under the highest, and with nitrogen can put it further. Its conduction edge passes over up to as many empty levels that are spread over fewer than ten atoms.", "run_times": ["r²SCAN and HSE06 on the channel's crystal in our DFT code (8 atoms): 26 s on 16 vCPUs (Intel Xeon).", "melt, quench and vibrations of the glass with PET-MAD, 6 runs (125 atoms): 2,327 to 3,425 s each on 4 vCPUs (AMD EPYC).", "r²SCAN relaxation of the glass in our DFT code, 6 runs (125 atoms): 206 to 721 s each on 16 vCPUs (AMD EPYC, Intel Xeon).", "levels of the glass in our DFT code, once with HSE06 and twice with dielectric-dependent PBE0, 6 runs (125 atoms): 221 to 334 s each on 16 vCPUs (AMD EPYC).", "melt and quench of the insulator on the channel with PET-MAD, 10 runs (244 atoms): 514 to 1,695 s each on 16 vCPUs (AMD EPYC, Intel Xeon).", "r²SCAN relaxation of the stack in our DFT code, 10 runs (244 atoms): 116 to 311 s each on 16 vCPUs (AMD EPYC, Intel Xeon)."]}